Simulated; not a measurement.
{"formula": "BaAg9In2", "space_group": "R-3m", "property": "plasma frequency and Fermi velocity", "method": {"name": "r²SCAN", "program": "The DFT code and BoltzTraP2 26.3.1", "known_error": "In our tests on 28 metals, its plasma frequencies missed the measured ones by 13% in the median and were mostly too high, most of all in the magnets Fe and FeSn, at 1.7 and 2.6 times the measured."}, "notes": ["BoltzTraP2 interpolated the bands from 1794 irreducible k-points. The sums over the Fermi surface are at 300 K, without spin–orbit coupling. The plasma frequency is Drude's, unscreened. All electrons are taken to have one mean free path λ, which isn't calculated. Correlations that make electrons heavier are left out."], "values": {"plasma_frequency_eV": 4.27, "rms_fermi_velocity_1e5_m_per_s": 6.61, "resistivity_times_mean_free_path_1e-16_ohm_m2": 19.8, "lowest_plasma_frequency_eV": 4.0, "highest_plasma_frequency_eV": 4.77, "resistivity_times_mean_free_path_along_best_axis_1e-16_ohm_m2": 15.9, "resistivity_times_mean_free_path_along_worst_axis_1e-16_ohm_m2": 22.6}, "structure": {"cell": {"a": 5.695, "c": 27.026}, "sites": [["Ba", "3a", 0, 0, 0], ["Ag", "3b", 0, 0, 0.5], ["Ag", "6c", 0, 0, 0.3342], ["Ag", "18h", 0.1636, 0.8364, 0.2467], ["In", "6c", 0, 0, 0.1442]], "relaxed_in": "r²SCAN", "starting_structure": "a calculated one from the Alexandria database"}, "ground_state": {"method": "r²SCAN", "program": "dft", "energy_above_hull_meV_per_atom": 78, "magnetic_order": "none"}, "notes_on_the_results": {"notes": ["The plasma frequency is 4.00 eV in the ab plane and 4.77 along c, with a root mean square of 4.27. On their own k-mesh, these sums have 0.34 states per eV and atom at the Fermi level.", "The resistivity times λ is 22.6 × 10⁻¹⁶ Ω m² in the ab plane and 15.9 along c, with a harmonic mean of 19.8."]}, "run_times": {"this_property": ["r²SCAN single point with band energies (12 atoms, 196 k-points, bands at 40 k-points): 28 s on 4 vCPUs (AMD EPYC).", "r²SCAN single point with band energies, 10 runs (12 atoms, 196 k-points): from 13 s (bands at 98 k-points) to 34 s (bands at 663 k-points) on 16 vCPUs, summing to 4.7 min.", "BoltzTraP2, band interpolation and Boltzmann transport, 5 runs (12 atoms, 9 bands): from 6 s (40 irreducible k-points) to 27 s (1,794 irreducible k-points) on 4 vCPUs (AMD EPYC), summing to 64 s.", "Together these used 81 vCPU-minutes."]}}